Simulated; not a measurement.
{"formula": "TbZn2PN4", "space_group": "I-42m", "property": "band gap", "method": {"name": "HSE06, without phonons or spin–orbit coupling", "program": "our DFT code", "known_error": "In our tests on six semiconductors with 4f electrons in the core, HSE06's gap was narrower than the measured one, mostly an edge of absorption, by 0.35 eV on average and by up to 0.6."}, "notes": ["Real 4f levels can lie within the gap, and absorb light below it.", "Coordinates of k are in the reciprocal axes of the conventional cell.", "The remaining notes are on the crystal's structure and ground state.", "Tb is calculated as trivalent, with its 4f electrons held in the core, so their moment and levels are left out. Its PAW file is pslibrary's, regenerated with an added f projector that was set by agreement with VASP."], "structure": {"cell": {"a": 5.098, "c": 6.935}, "sites": [["Tb", "2a", 0, 0, 0], ["Zn", "4d", 0, 0.5, 0.25], ["P", "2b", 0, 0, 0.5], ["N", "8i", 0.1919, 0.1919, 0.3693]], "relaxed_in": "r²SCAN", "starting_structure": "a calculated one from the Alexandria database"}, "values": {"band_gap_eV": 3.79, "gap_type": "indirect", "valence_top_at": "zone-boundary point k = (0.5, 0.5, 0)", "conduction_bottom_at": "Γ", "least_direct_gap_eV": 4.11, "least_direct_gap_at": "zone-boundary point k = (0, 0, 1)"}, "ground_state": {"method": "r²SCAN", "program": "our DFT code", "energy_above_hull_meV_per_atom": 0, "band_gap_eV": 2.89, "magnetic_order_without_4f_moments": "none"}, "run_times": {"this_property": ["Our DFT code, HSE06 single point with band energies (8 atoms, 5×5×5 k-mesh, bands at 4 k-points): 61 s on 16 vCPUs (Intel Xeon)."]}}